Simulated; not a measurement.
{"material": "I4/mmm TiAl₃(112) on Pnma NiGe(001)", "family": "joints between two conductors", "design": {"substrate": "NiGe", "film": "TiAl3", "fit": 1}, "method": "One abrupt interface between two stoichiometric slabs in vacuum, at 0 K, with the film strained to the substrate. Indices are on the axes of each space group's standard setting. Each crystal was relaxed beforehand in r²SCAN+rVV10 in VASP. The learned potential PET-MAD ranked its faces and endings, and with D3 chose the arrangement, and but for magnetic metals and some other magnets set the film's thinning and inner displacements and each slab's far face, which DFT holds as they are. r²SCAN+rVV10 in our DFT code (PAW, 480 eV, dipole correction) relaxed up to 6 Å on each side of the interface, and the same atoms of each slab alone, for up to three pairs of endings. The values are those of the pair with the highest work of separation less the cost of its two cuts, which is the potential's less what the bare slabs gain in DFT.", "check_against_measurements": {"summary": "The works were compared with published values for 30 pairs. The 6 pairs of solid elements, whose values rest on estimated surface energies, were 0.27 J/m² off (root mean square), but the 24 of a metal on a carbide, nitride or boride, mostly measured as liquid drops and then raised by 28% (the median by which the solid metals' calculated surface energies exceed their liquids' measured surface tensions), were 1.3 J/m² too high on average, and their differences hardly beat predicting none (1.15 against 1.26 J/m²). The work functions of 41 faces, nearly all of elements, were 0.31 eV off, and 0.11 eV too low on average. Works between other compounds, and the distance, are unchecked. About a fifth of the library was added after this comparison: most of its magnets, ordered alloys and semimetals, every crystal of over 24 atoms, and those with Pr, Nd or a noble gas.", "properties": {"work of separation": {"bar": "missed, with an error in a change of 1.18 J/m², against a bar of 0.45 and 1.44 for predicting no change", "least_change_taken_as_resolved": "1.45 J/m²"}, "contact potential": {"bar": "missed, with an error in a change of 0.41 eV, against a bar of 0.30 and 0.82 for predicting no change", "least_change_taken_as_resolved": "0.45 eV"}}}, "warnings": ["Nothing tests how far the two crystals would react in time, or whether this interface could be grown. Other faces, endings or oxygen contents can give very different values."], "substrate": {"formula": "NiGe", "space_group": "Pnma", "lattice_lengths_A": [5.315, 3.426, 5.777], "face": "(001)", "cells_in_the_ending": 1, "outer_planes_before_relaxing": "Ge, Ni at 0.6 Å, Ni at 1.3 Å, Ge at 1.9 Å", "on_the_relaxed_bare_face": "each element's outermost atom lies at a depth of 0.0 Å for Ge and 0.7 Å for Ni", "bare_work_function_eV": 4.6}, "film": {"formula": "TiAl3", "space_group": "I4/mmm", "lattice_lengths_A": [3.816, 3.816, 8.548], "face": "(112)", "cells_in_the_ending": 1, "outer_planes_before_relaxing": "TiAl₃, TiAl₃ at 2.3 Å", "on_the_relaxed_bare_face": "each element's outermost atom lies at a depth of 0.0 Å for Al and 0.2 Å for Ti", "note": "The lattice lengths are the unstrained crystal's, and the bare levels the strained film's.", "bare_work_function_eV": 4.21}, "fit": "2 cells of TiAl₃(112) on 3 of NiGe(001), with [1-10] along [100], in 54.6 Å² and 96 atoms; the film is strained by +1.7% and −1.5% in the plane and +0.0% along its normal", "values": {"work_of_separation_J_per_m2": 2.65, "shortest_distance_across_A": 2.42, "contact_potential_eV": -0.39}, "standard_errors": {}, "definitions": {"work_of_separation_J_per_m2": "The energy to part the interface into two relaxed slabs, with the film still strained.", "shortest_distance_across_A": "The shortest distance between an atom of the substrate and one of the film.", "contact_potential_eV": "The film's work function less the substrate's, on the bare faces that join."}, "search": ["the learned potential PET-MAD, with D3's dispersion, relaxed 32 placings, and has a work of separation of 2.76 J/m² for this one", "NiGe ends, before relaxing and in one cell of its face, in Ge, Ni at 0.6 Å, Ni at 1.3 Å, Ge at 1.9 Å", "TiAl₃ ends, before relaxing and in one cell of its face, in TiAl₃, TiAl₃ at 2.3 Å"], "other_endings": [], "bonding": "shortest distance across 2.42 Å (Ti–Ge, the film's atom first); contacts within 1.17 times their covalent radii and 0.7 Å of both atoms' shortest: Ti–Ge 5.5 per nm² at 2.42–2.79 Å, Al–Ni 7.3 per nm² at 2.48–2.66 Å, Al–Ge 9.2 per nm² at 2.50–2.76 Å, Ti–Ni 5.5 per nm² at 2.81–3.20 Å", "structure": {"cell_A": [[0.0, 5.315, 0.0], [-10.277, 0.0, 0.0], [0.0, 0.0, 38.4]], "symbols": "Ge Ni Ni Ge Ge Ni Ni Ge Ge Ni Ni Ge Ge Ni Ni Ge Ge Ni Ni Ge Ge Ni Ni Ge Ge Ni Ni Ge Ge Ni Ni Ge Ge Ni Ni Ge Ge Ni Ni Ge Ge Ni Ni Ge Ge Ni Ni Ge Ti Al Al Al Ti Al Al Al Ti Al Al Al Ti Al Al Al Ti Al Al Al Ti Al Al Al Ti Al Al Al Ti Al Al Al Ti Al Al Al Ti Al Al Al Ti Al Al Al Ti Al Al Al", "substrate_atoms": 48, "positions_from_the_learned_potential_A": [[-5.99, 1.62, 7.4], [-4.28, 0.12, 7.95], [-4.28, 2.71, 8.53], [-5.99, 4.29, 9.05], [-4.28, 1.05, 10.16], [-5.99, 2.65, 10.73], [-5.99, 5.28, 11.38], [-4.28, 3.68, 12.01], [-5.99, 1.63, 12.99], [-4.33, 0.02, 13.67], [-4.3, 2.66, 14.28], [-6.0, 4.23, 14.97], [-4.27, 1.03, 16.0], [-6.19, 2.58, 16.7], [-5.91, 5.27, 17.22], [-4.27, 3.68, 17.61], [-2.56, 1.62, 7.4], [-0.85, 0.12, 7.95], [-0.85, 2.71, 8.53], [-2.57, 4.29, 9.05], [-0.85, 1.05, 10.16], [-2.57, 2.65, 10.73], [-2.57, 5.28, 11.38], [-0.86, 3.68, 12.01], [-2.6, 1.63, 13.0], [-0.87, 0.05, 13.6], [-0.88, 2.71, 14.23], [-2.58, 4.32, 14.89], [-0.91, 1.08, 15.85], [-2.62, 2.62, 16.4], [-2.36, 5.24, 17.33], [-0.73, 3.36, 17.48], [-9.42, 1.62, 7.4], [-7.71, 0.12, 7.95], [-7.7, 2.71, 8.53], [-9.42, 4.29, 9.05], [-7.7, 1.05, 10.16], [-9.42, 2.65, 10.73], [-9.42, 5.28, 11.38], [-7.71, 3.68, 12.01], [-9.4, 1.63, 13.01], [-7.67, 0.02, 13.66], [-7.68, 2.65, 14.28], [-9.43, 4.3, 14.83], [-7.72, 0.92, 15.97], [-9.24, 2.59, 16.35], [-9.7, 5.3, 17.18], [-7.85, 3.99, 17.64], [-9.36, 1.33, 30.88], [-9.14, 3.99, 31.0], [-6.72, 0.04, 30.95], [-6.72, 2.63, 30.95], [-0.49, 3.99, 28.72], [-0.54, 1.34, 28.64], [-8.21, 2.66, 28.68], [-8.21, 0.01, 28.68], [-7.11, 1.33, 26.4], [-7.11, 3.99, 26.4], [-9.68, 0.0, 26.4], [-9.68, 2.67, 26.4], [-8.57, 3.99, 24.12], [-8.58, 1.33, 24.12], [-0.86, 2.66, 24.12], [-0.86, 0.01, 24.12], [-10.07, 1.33, 21.77], [-9.97, 3.98, 21.89], [-7.46, 5.31, 21.79], [-7.47, 2.64, 21.81], [-6.25, 3.92, 19.6], [-6.36, 1.28, 19.27], [-8.98, 2.63, 19.58], [-9.0, 5.3, 19.61], [-4.22, 1.33, 30.88], [-4.0, 3.99, 31.0], [-1.58, 0.04, 30.95], [-1.58, 2.63, 30.95], [-5.63, 3.99, 28.72], [-5.67, 1.34, 28.64], [-3.07, 2.66, 28.68], [-3.07, 0.01, 28.68], [-1.97, 1.33, 26.4], [-1.97, 3.99, 26.4], [-4.54, 0.0, 26.4], [-4.54, 2.67, 26.4], [-3.43, 3.99, 24.12], [-3.44, 1.33, 24.12], [-6.0, 2.66, 24.12], [-6.0, 0.01, 24.12], [-4.93, 1.32, 21.78], [-4.9, 3.98, 21.89], [-2.35, 0.02, 21.86], [-2.29, 2.67, 21.93], [-1.22, 4.05, 19.75], [-1.32, 1.36, 19.27], [-3.74, 2.65, 19.84], [-3.78, 0.02, 19.56]], "relaxed_positions_A": [[-5.99, 1.62, 7.4], [-4.28, 0.12, 7.95], [-4.28, 2.71, 8.53], [-5.99, 4.29, 9.05], [-4.28, 1.05, 10.16], [-5.99, 2.65, 10.73], [-5.99, 5.28, 11.38], [-4.28, 3.68, 12.01], [-5.98, 1.63, 12.99], [-4.3, 0.02, 13.67], [-4.32, 2.66, 14.29], [-5.99, 4.26, 14.97], [-4.25, 1.03, 16.03], [-6.16, 2.62, 16.68], [-5.93, 5.26, 17.2], [-4.27, 3.71, 17.67], [-2.56, 1.62, 7.4], [-0.85, 0.12, 7.95], [-0.85, 2.71, 8.53], [-2.57, 4.29, 9.05], [-0.85, 1.05, 10.16], [-2.57, 2.65, 10.73], [-2.57, 5.28, 11.38], [-0.86, 3.68, 12.01], [-2.6, 1.65, 12.99], [-0.89, 0.05, 13.6], [-0.87, 2.71, 14.23], [-2.59, 4.32, 14.92], [-0.92, 1.08, 15.85], [-2.62, 2.63, 16.43], [-2.33, 5.24, 17.39], [-0.69, 3.35, 17.51], [-9.42, 1.62, 7.4], [-7.71, 0.12, 7.95], [-7.7, 2.71, 8.53], [-9.42, 4.29, 9.05], [-7.7, 1.05, 10.16], [-9.42, 2.65, 10.73], [-9.42, 5.28, 11.38], [-7.71, 3.68, 12.01], [-9.4, 1.64, 13.01], [-7.67, 0.02, 13.66], [-7.66, 2.65, 14.27], [-9.43, 4.33, 14.83], [-7.71, 0.93, 15.98], [-9.24, 2.6, 16.3], [-9.71, 5.33, 17.22], [-7.86, 3.97, 17.66], [-9.36, 1.28, 30.95], [-9.14, 3.94, 31.07], [-6.72, -0.01, 31.02], [-6.72, 2.58, 31.02], [-0.49, 3.94, 28.79], [-0.54, 1.28, 28.71], [-8.21, 2.61, 28.75], [-8.21, -0.04, 28.75], [-7.11, 1.28, 26.47], [-7.11, 3.94, 26.47], [-9.68, -0.05, 26.47], [-9.68, 2.62, 26.47], [-8.57, 3.94, 24.19], [-8.58, 1.28, 24.19], [-0.87, 2.61, 24.19], [-0.86, -0.04, 24.19], [-10.06, 1.27, 21.84], [-10.0, 3.93, 21.94], [-7.44, 5.27, 21.85], [-7.44, 2.59, 21.89], [-6.25, 3.88, 19.62], [-6.36, 1.23, 19.29], [-8.95, 2.61, 19.65], [-9.0, 5.28, 19.63], [-4.22, 1.28, 30.95], [-4.0, 3.94, 31.07], [-1.58, -0.01, 31.02], [-1.58, 2.58, 31.02], [-5.63, 3.94, 28.79], [-5.68, 1.28, 28.71], [-3.08, 2.61, 28.75], [-3.07, -0.04, 28.75], [-1.97, 1.28, 26.47], [-1.98, 3.94, 26.47], [-4.54, -0.05, 26.47], [-4.54, 2.62, 26.47], [-3.44, 3.94, 24.19], [-3.44, 1.28, 24.19], [-6.0, 2.61, 24.19], [-6.0, -0.04, 24.19], [-4.91, 1.26, 21.84], [-4.92, 3.93, 21.96], [-2.34, -0.04, 21.93], [-2.29, 2.62, 21.98], [-1.23, 4.02, 19.77], [-1.29, 1.34, 19.3], [-3.75, 2.62, 19.86], [-3.76, -0.02, 19.64]], "largest_force_eV_per_A": 0.023}, "run_times": ["structure search with the learned potential PET-MAD and D3 (96 atoms): 142 s on 16 vCPUs (AMD EPYC).", "r²SCAN+rVV10 relaxation of a slab in our DFT code, 3 runs (48 to 96 atoms): 51 to 160 s each on 16 vCPUs (Intel Xeon).", "r²SCAN+rVV10 single point of a slab in our DFT code, 3 runs (48 to 96 atoms): 32 to 171 s each on 16 vCPUs (Intel Xeon)."]}